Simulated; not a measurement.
{"material": "amorphous Al₂O₃", "defect": "Al vacancy", "method": "These results are calculated by density functional theory, in the hybrid HSE06 unless a key names another functional. The film is modelled by 6 periodic cells, with no surface, which were chosen from 8 for a low energy and a wide gap. First the learned potential PET-MAD-S 1.6 quenched them from the melt at about 60 K/ps, with springs to keep hot anions from pairing. r²SCAN then aged each by keeping whichever of over 100 local disturbances lowered it, and r²SCAN+rVV10 relaxed it to zero stress. Plain r²SCAN then relaxed its atoms once more. Each site is a random Al atom of a cell. The film only relaxes about the defect, and isn't melted or annealed with it. The search can move the defect by a bond or more, and to another place at each charge. Our plane-wave PAW DFT code relaxed each charge at fixed volume and spin, first in r²SCAN (500 eV) from distorted starts and from the neighbouring charges' structures, and then in HSE06 (450 eV) from the best of those, at the k-point (¼, ¼, ¼), with Γ too for the band edges. Spin–orbit coupling and zero-point motion are left out. Charged cells have Kumagai and Oba's correction, and vertical levels that of Gake et al., both in our own code, with the film's dielectric constants from perturbation theory in r²SCAN, at Γ in one to three of its cells.", "known_error": "In our tests, mostly on vacancies, H and main-group guests in oxides and nitrides, a site's thermodynamic level in HSE06 moved by 0.05 eV in VASP at the same structures (root mean square), by 0.2 in a cell four times as large, and by 0.2 with 60% more starts, which moved a mean of six sites by 0.1. Most hardly moved, and a few by 1 eV or more. Those starts moved HSE06's vertical levels by 0.4 eV, and formation energies in both HSE06 and r²SCAN by 0.2, apart from two sites in Si₃N₄. Where we compared them, HSE06's gaps of such cells lay from about 1.5 eV under measured ones (SiO₂ and AlN) to about 1 over (Nb₂O₅), so whether a level near an edge is in a real film's gap isn't settled.", "check_against_measurements": "In HSE06, eleven vertical levels in amorphous oxides were 0.9 eV from measured absorption, photoemission and detrapping energies (root mean square), which misses our bar of 0.6, though an absorption also has the attraction that these leave out. The error in a change was 1.2 eV, against 2.1 for predicting none. HSE06's thermodynamic levels in two silicate glasses failed against redox potentials in melts: under 80% of pairs were in order, and changes were worse than predicting none. A melt compensates each charge and these cells don't, and the errors follow the defect's charge, by about 1 eV for each unit.", "definitions": "A level is the Fermi level at which two relaxed charges are equal in energy, whatever barrier lies between them. A vertical level keeps the atoms of its first charge, and has no attraction between electron and hole. Each method's edges are its own highest filled and lowest empty levels of the same cell with nothing added. They can be tail states, and they and the film's own traps can lie on the miscoordinated atoms that a fast quench leaves. U is the level at which a charge gains an electron less that at which it loses one. It is given only at sites where every carrier is on or beside the defect, so its mean needn't be the difference of the mean levels. A carrier counts as spread if under about half of it lies in a sphere of 15 atoms' volume. So small a cell can't hold a shallow, hydrogen-like state. A state with no unpaired electron is spin-restricted. Each method has its own state of each charge, which is the lowest that it found, except that one with a spread carrier has to be 0.7 eV lower to count, and one with a carrier trapped elsewhere 0.5 eV. Charges that weren't tried can be lower, as the film itself can trap further carriers. A bond is any contact within 0.45 Å of the covalent radii's sum that no third atom bridges at over 80°. Formation energies have the Fermi level at the method's own valence edge, and exchange atoms with fcc Al. They leave out what the glass itself gained, where undoing the defect shows a gain.", "charges_tried": ["−1", "−2", "−3"], "sites": 6, "levels": [{"charges": "−1/−2", "above_valence_edge_in_hse06_ev": {"mean": 2.18, "standard_deviation": 0.36, "sites": 6}, "below_conduction_edge_in_hse06_ev": {"mean": 3.29, "standard_deviation": 0.37, "sites": 6}, "above_valence_edge_by_site_in_hse06_ev": [2.12, 2.74, 1.92, 2.03, 1.78, 2.47], "above_valence_edge_in_r2scan_ev": {"mean": 1.15, "standard_deviation": 0.4, "sites": 6}}, {"charges": "−2/−3", "above_valence_edge_in_hse06_ev": {"mean": 2.31, "standard_deviation": 0.5, "sites": 6}, "below_conduction_edge_in_hse06_ev": {"mean": 3.15, "standard_deviation": 0.43, "sites": 6}, "above_valence_edge_by_site_in_hse06_ev": [2.73, 2.9, 1.76, 2.54, 1.72, 2.22], "above_valence_edge_in_r2scan_ev": {"mean": 1.54, "standard_deviation": 0.46, "sites": 6}}, {"charges": "−1/−3", "above_valence_edge_in_hse06_ev": {"mean": 2.24, "standard_deviation": 0.4, "sites": 6}, "below_conduction_edge_in_hse06_ev": {"mean": 3.22, "standard_deviation": 0.36, "sites": 6}, "above_valence_edge_by_site_in_hse06_ev": [2.42, 2.82, 1.84, 2.29, 1.75, 2.34], "above_valence_edge_in_r2scan_ev": {"mean": 1.35, "standard_deviation": 0.4, "sites": 6}}], "vertical_levels": [{"from_charge": "−2", "to_charge": "−1", "above_valence_edge_in_hse06_ev": {"mean": 0.79, "sites": 1}, "below_conduction_edge_in_hse06_ev": {"mean": 4.88, "sites": 1}, "above_valence_edge_by_site_in_hse06_ev": [0.79, null, null, null, null, null], "notes_on_hse06": ["At 5 of the 6 sites there is no value, as a carrier lay away from the defect, the orbital nearest the gap wasn't the defect's, the changed state wasn't found on it, or a calculation failed. The mean leaves such sites out."]}, {"from_charge": "−2", "to_charge": "−3", "above_valence_edge_in_hse06_ev": {"mean": 4.37, "standard_deviation": 0.54, "sites": 6}, "below_conduction_edge_in_hse06_ev": {"mean": 1.1, "standard_deviation": 0.56, "sites": 6}, "above_valence_edge_by_site_in_hse06_ev": [4.46, 4.98, 3.38, 4.64, 4.27, 4.47]}, {"from_charge": "−3", "to_charge": "−2", "above_valence_edge_in_hse06_ev": {"mean": 1.11, "standard_deviation": 0.34, "sites": 4}, "below_conduction_edge_in_hse06_ev": {"mean": 4.44, "standard_deviation": 0.3, "sites": 4}, "above_valence_edge_by_site_in_hse06_ev": [1.36, 1.4, 0.68, 1.0, null, null], "notes_on_hse06": ["At 2 of the 6 sites there is no value, as a carrier lay away from the defect, the orbital nearest the gap wasn't the defect's, the changed state wasn't found on it, or a calculation failed. The mean leaves such sites out."]}], "u_by_charge_in_hse06_ev": {"−2": {"mean": 0.14, "standard_deviation": 0.36, "sites": 6}}, "states_in_hse06": [{"charge": "−1", "sites_by_where_its_carriers_lie": {"on or beside the defect": 6}, "sites_where_it_is_the_lowest_of_the_charges_tried_somewhere_in_the_gap": 6, "sites_by_unpaired_electrons": {"0": 6}, "sites_with_a_new_bond_between_anions": {"O–O": 6}, "formation_energy_in_r2scan_ev": {"mean": 12.28, "standard_deviation": 0.61, "sites": 6}}, {"charge": "−2", "sites_by_where_its_carriers_lie": {"on or beside the defect": 6}, "sites_where_it_is_the_lowest_of_the_charges_tried_somewhere_in_the_gap": 3, "sites_by_unpaired_electrons": {"1": 6}, "sites_by_element_with_most_spin": {"O": 6}, "formation_energy_in_r2scan_ev": {"mean": 13.43, "standard_deviation": 0.73, "sites": 6}}, {"charge": "−3", "sites_where_it_is_the_lowest_of_the_charges_tried_somewhere_in_the_gap": 6, "sites_by_unpaired_electrons": {"0": 6}, "formation_energy_in_r2scan_ev": {"mean": 14.97, "standard_deviation": 1.07, "sites": 6}}], "film": {"cells": 6, "atoms_in_a_cell": {"Al": 44, "O": 66}, "atoms_of_all_its_cells_by_number_of_bonds_in_r2scan": {"Al": {"4": 123, "5": 122, "6": 19}, "O": {"2": 13, "3": 342, "4": 41}}, "density_in_r2scan_rvv10_g_per_cm3": 3.18, "static_dielectric_constant_in_r2scan": 7.95, "electronic_dielectric_constant_in_r2scan": 2.79, "gap_in_hse06_ev": 5.46, "gap_in_r2scan_ev": 4.36, "cells_found_to_trap_one_hole_stably_with_nothing_added_in_hse06": "6 of 6", "level_of_that_hole_above_valence_edge_in_hse06_ev": {"mean": 0.62, "standard_deviation": 0.25, "sites": 6}, "cells_found_to_trap_one_electron_stably_with_nothing_added_in_hse06": "0 of 6"}, "run_times": ["a batch of r²SCAN relaxations in our DFT code, 98 runs (109 to 110 atoms): 11 to 658 s each on 16 vCPUs (AMD EPYC, Intel Xeon).", "a batch of r²SCAN single points in our DFT code, 6 runs (110 atoms): 9 to 12 s each on 16 vCPUs (AMD EPYC).", "a batch of HSE06 relaxations in our DFT code, 44 runs (109 to 110 atoms): 47 to 870 s each on 16 vCPUs (AMD EPYC).", "a batch of HSE06 single points in our DFT code, 12 runs (109 to 110 atoms): 19 to 406 s each on 16 vCPUs (AMD EPYC)."]}